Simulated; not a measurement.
{"formula": "HfZrPt4Al2", "space_group": "P-6m2", "property": "Bader charges", "method": {"name": "r²SCAN, with Bader's analysis of the density", "program": "our DFT code", "known_error": "In our tests on over 100 crystals, our DFT code's and VASP's mean charges of an element differed by 0.01 e in the median, and by about 0.3 e at most, in perchlorates, where our DFT code's match a calculation with all the electrons."}, "notes": ["A Bader charge is not an oxidation state: in a salt it's usually smaller, and in an alloy it also counts how the atoms share the space.", "Our own script averages the atoms' charges, and gives any maximum of the density on a bond between two like atoms of a non-metal or metalloid to those atoms.", "Electrons between the atoms, as in an electride, count as an atom's unless the density has a maximum there.", "The values leave out spin–orbit coupling."], "values": {"mean_charges_e": {"Hf": 1.96, "Zr": 1.9, "Pt": -1.98, "Al": 2.02}, "mean_basin_volumes_Å3": {"Hf": 13.0, "Zr": 13.0, "Pt": 24.5, "Al": 6.2}}, "structure": {"cell": {"a": 4.264, "c": 8.659}, "sites": [["Hf", "1a", 0, 0, 0], ["Zr", "1d", "1/3", "2/3", 0.5], ["Pt", "2g", 0, 0, 0.3361], ["Pt", "2h", "1/3", "2/3", 0.1616], ["Al", "2i", "2/3", "1/3", 0.2494]], "relaxed_in": "r²SCAN", "starting_structure": "a calculated one from the Open Quantum Materials Database"}, "ground_state": {"method": "r²SCAN", "program": "our DFT code", "energy_above_hull_meV_per_atom": 0, "magnetic_order": "none"}, "run_times": {"this_property": ["Our DFT code, r²SCAN single point with Bader charges (8 atoms, 864 k-points): 38 s on 4 vCPUs (AMD EPYC)."]}}